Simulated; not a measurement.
{"formula": "Ca6Bi2NS", "space_group": "Fm-3m", "property": "orbital make-up of the electronic states", "method": {"name": "r²SCAN+rVV10, with Löwdin's projections of the states", "program": "our DFT code", "known_error": "In our tests on 61 crystals, our DFT code and VASP agreed within 0.05 eV on a centre and 1 point on a share nine times in ten, but another choice of orbitals often changes a share by 10 to 60% of itself, and typically moves a centre by 0.1 eV, or by 0.3 for an early metal's d and 0.7 for a metal's p."}, "notes": ["Our DFT code projects the states on free atoms' orbitals, made orthogonal by Löwdin's method, and our own script averages over energy, so counts and shares are approximate.", "A shell's centre is the mean energy of the middle 80% of its filled states, over all its element's atoms, and its marks are the means around their 10% and 90% points. Its count includes its share of the bonds, so a formally empty shell has one too.", "What a shell has below the lowest energy that is counted, as in the 2s bands of N, O and F, is left out, so its count can be short.", "Energies are from the Fermi level, and states are counted down to −12 eV, or −17 for Bi 6s. A shell may have gaps between its marks, so its centre is a mean and needn't be a level. Weight in a distant band can pull a mark far out, and the centre too.", "Densities of states are of both spins, and are converged to about 5%, except beside narrow peaks and in dips. Those at the Fermi level are averaged over about 0.1 eV, so beside a steep edge they take in its tail.", "The rest of the states lies in shells that aren't named, such as most elements' outer s, or in no orbital, as between the atoms. Most metals' empty p shells aren't projected on, so their neighbours' counts and shares take in part of that weight.", "The empty d shell of Ca is projected on for the shares, and not for the counts.", "The d shell of Ca is wide enough to take in part of the neighbours' states, so its weight at the Fermi level can be too high.", "These states are calculated without spin–orbit coupling, which would split Bi 6p."], "values": {"filled_shells": {"Bi 6s": {"electrons_per_atom": 1.8, "centre_eV": -11.74, "lower_mark_eV": -11.9, "upper_mark_eV": -11.3}, "Bi 6p": {"electrons_per_atom": 4.8, "centre_eV": -3.25, "lower_mark_eV": -4.3, "upper_mark_eV": -2.6}, "N 2p": {"electrons_per_atom": 4.9, "centre_eV": -3.9, "lower_mark_eV": -4.5, "upper_mark_eV": -3.3}, "S 3p": {"electrons_per_atom": 5.4, "centre_eV": -5.7, "lower_mark_eV": -6.0, "upper_mark_eV": -4.1}}, "states_at_the_fermi_level_per_eV_per_atom": 0.34, "mean_states_per_eV_per_atom_in_ranges_from_the_fermi_level": {"−1.5 to 0 eV": 0.067, "−0.3 to 0 eV": 0.22, "0 to 0.3 eV": 0.64, "0 to 1.5 eV": 1.1}, "shares_at_the_fermi_level_percent": {"Ca 3d": 75, "Bi 6s": 4, "Bi 6p": 2, "the rest": 19}, "states_at_the_fermi_level_per_eV_per_atom_of_its_element": {"Ca 3d": 0.43, "Bi 6s": 0.061, "Bi 6p": 0.034, "N 2p": 0.008, "S 3p": 0.007}}, "structure": {"cell": {"a": 10.156}, "sites": [["Ca", "24e", 0.2344, 0, 0], ["Bi", "8c", 0.25, 0.25, 0.25], ["N", "4a", 0, 0, 0], ["S", "4b", 0.5, 0.5, 0.5]], "relaxed_in": "r²SCAN+rVV10", "starting_structure": "a calculated one from the Alexandria database"}, "ground_state": {"method": "r²SCAN+rVV10", "program": "our DFT code", "energy_above_hull_meV_per_atom": 88, "magnetic_order": "none"}, "notes_on_the_results": {"notes": ["Within 1.5 eV of the Fermi level the density of states, per eV and atom and averaged over about 0.1 eV, is highest (1.78) at +0.85 eV. It stays above half of that from +0.63 to +1.18 eV. Unaveraged, it is under 0.002, as in a gap or a very light band, from about −1.93 to −0.78 eV."]}, "run_times": {"this_property": ["Our DFT code, r²SCAN+rVV10 single point with density of states, 2 runs (10 atoms, 6×6×6 k-mesh, 11×11×11 k-mesh for the density of states): 11 to 13 s each on 16 vCPUs (AMD EPYC).", "Of these, the runs added for the analysis of the shells (methods run: r²SCAN+rVV10) used 3.5 vCPU-minutes.", "Of these, the runs added for the analysis of the Fermi level (methods run: r²SCAN+rVV10) used 2.9 vCPU-minutes.", "A calculation may also rest on runs that weren't added for it."]}}